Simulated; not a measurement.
{"formula": "ZnMn3O7", "space_group": "R-3", "property": "effective masses", "method": {"name": "r²SCAN+U without spin–orbit coupling or phonons, as the bare bands' conductivity masses, averaged over each edge's carriers at 300 K", "program": "The DFT code and BoltzTraP2 26.3.1"}, "notes": ["A carrier's mass is the harmonic mean over directions.", "The distance to the next band is the least at one k-point, among the states within 0.1 eV of the edge.", "A density-of-states mass is that of one band with both spins which would hold as many carriers.", "The moments are held in their order, which a real crystal may have lost at 300 K. Another order, even of nearly the same energy, can halve or double a heavy mass.", "These masses can depend strongly on the U, and with the same U two codes differed by a quarter in one of our tests. Real carriers in such a crystal may hop as small polarons, which are left out.", "Coordinates of k are in the reciprocal axes of the conventional cell.", "The remaining notes are on the crystal's structure and ground state.", "In our tests on oxides, the gap in r²SCAN with a U missed measured ones by 0.5 eV on average, and was about as often too wide as too narrow.", "r²SCAN+U can choose the wrong magnetic order, or give one to a crystal that really has none."], "caution": "Some of these results are doubtful; see the notes after them.", "structure": {"cell": {"a": 7.561, "c": 14.253}, "sites": [["Zn", "6c", 0, 0, 0.1269], ["Mn", "18f", 0.0496, 0.2445, 0.6654], ["O", "6c", 0, 0, 0.2641], ["O", "18f", 0.0445, 0.2378, 0.4002], ["O", "18f", 0.0532, 0.2585, 0.9276]], "relaxed_in": "r²SCAN+U (U = 1.7 eV on Mn)", "starting_structure": "a calculated one from the Materials Project"}, "values": {"electron_mass_mₑ": 1.9, "electron_masses_by_direction_mₑ": {"in the ab plane": 1.7, "along c": 2.2}, "electron_density_of_states_mass_mₑ": 3.2, "effective_density_of_conduction_states_at_300_K_per_cm3": 1.4e+20, "conduction_bottom_at": "near k = (0.3, 0.1, 0.03)", "distance_to_the_next_conduction_band_of_its_spin_eV": 0.07, "distance_to_the_conduction_bottom_of_the_other_spin_eV": 0.64, "hole_mass_mₑ": 8.8, "hole_masses_by_direction_mₑ": {"in the ab plane": 11, "along c": 6.4}, "hole_density_of_states_mass_mₑ": 8.1, "effective_density_of_valence_states_at_300_K_per_cm3": 5.8e+20, "valence_top_at": "zone-boundary point k = (0, 0.5, 1)", "distance_to_the_next_valence_band_of_its_spin_eV": 0.0, "distance_to_the_valence_top_of_the_other_spin_eV": 0.3}, "ground_state": {"method": "r²SCAN+U", "program": "dft", "energy_above_hull_meV_per_atom": 20, "magnetic_order": "ferromagnetic"}, "notes_on_the_results": {"on_the_method": {"known_error": "We have no test on magnets or on bands as narrow as its holes', whose masses depend strongly on the functional and the U, and whose real carriers often hop as small polarons."}}, "run_times": {"this_property": ["r²SCAN+U single point with band energies, 8 runs (22 atoms, 162 k-points, spin-polarised): from 12 s (bands at 1 k-point) to 50 s (bands at 285 k-points) on 16 vCPUs, summing to 4.0 min.", "BoltzTraP2, band interpolation and Boltzmann transport (22 atoms, 12 bands, 547 irreducible k-points): 9 s on 4 vCPUs (AMD EPYC).", "Together these used 65 vCPU-minutes."]}}